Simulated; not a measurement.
{"formula": "Ba2InPaS6", "space_group": "P2_1/c", "property": "Bader charges", "method": {"name": "r²SCAN+rVV10, with Bader's analysis of the density", "program": "our DFT code", "known_error": "In our tests on over 100 crystals, our DFT code's and VASP's mean charges of an element differed by 0.01 e in the median, and by about 0.3 e at most, in perchlorates, where our DFT code's match a calculation with all the electrons."}, "notes": ["A Bader charge is not an oxidation state: in a salt it's usually smaller, and in an alloy it also counts how the atoms share the space.", "Our own script averages the atoms' charges, and gives any maximum of the density on a bond between two like atoms of a non-metal or metalloid to those atoms.", "The values leave out spin–orbit coupling.", "The remaining notes are on the crystal's structure and ground state.", "Few compounds of Pa have been made, so a missing competing phase is likelier than usual.", "The gap in r²SCAN+rVV10 is typically 20 to 30% too narrow, by our tests."], "values": {"mean_charges_e": {"Ba": 1.53, "In": 1.48, "Pa": 2.31, "S": -1.14}, "mean_basin_volumes_Å3": {"Ba": 26.9, "In": 14.7, "Pa": 18.3, "S": 29.5}}, "structure": {"cell": {"a": 7.112, "b": 7.292, "c": 12.384, "beta": 124.71}, "sites": [["Ba", "4e", 0.233, 0.0582, 0.7482], ["In", "2a", 0, 0, 0], ["Pa", "2d", 0.5, 0, 0.5], ["S", "4e", 0.1644, 0.2051, 0.461], ["S", "4e", 0.257, 0.7043, 0.4609], ["S", "4e", 0.325, 0.0097, 0.249]], "relaxed_in": "r²SCAN+rVV10", "starting_structure": "a calculated one from the Alexandria database"}, "ground_state": {"method": "r²SCAN+rVV10", "program": "our DFT code", "energy_above_hull_meV_per_atom": 0, "magnetic_order": "none"}, "run_times": {"this_property": ["Our DFT code, r²SCAN+rVV10 single point with Bader charges (20 atoms, 72 k-points): 27 s on 16 vCPUs (Intel Xeon)."]}}